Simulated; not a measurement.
{"formula": "HfTiRu2", "space_group": "P4/mmm", "property": "Mössbauer parameters", "of": {"nucleus": "99Ru"}, "method": {"name": "r²SCAN", "program": "dft", "known_error": "In our tests its isomer shifts missed 11 measured ones by 0.06 mm/s on average, of a range of 1.9."}, "notes": ["The parameters are for atoms at rest. Velocities are for the γ ray of 89.4 keV. The coupling is eQVzz, for the excited level's tabulated quadrupole moment Q of +231 mb (Stone, IAEA, INDC(NDS)-0833, 2021).", "The isomer shift is against Ru metal, from the density at the nucleus by a straight line that is fitted to the measured shifts of 11 sites. Four of those are complex ions, which we calculated in salts of our own choice. We haven't compared this nucleus's calculated couplings with measured ones.", "Spin–orbit coupling is left out, which can move the gradients at and beside Hf. In our tests it moved some heavy elements' by next to nothing, and Bi's in Bi₂Se₃ by over half."], "structure": {"cell": {"a": 3.151, "c": 6.305}, "sites": [["Hf", "1a", 0, 0, 0], ["Ti", "1b", 0, 0, 0.5], ["Ru", "2h", 0.5, 0.5, 0.2612]], "relaxed_in": "r²SCAN", "starting_structure": "a calculated one from the Materials Project"}, "values": {"sites": {"Ru": {"isomer_shift_mm_per_s": -0.04, "quadrupole_coupling_mm_per_s": 0.01, "Vzz_1e21_V_per_m2": 0.129, "asymmetry": 0, "Vzz_axis": "along c"}}}, "ground_state": {"method": "r²SCAN", "program": "dft", "energy_above_hull_meV_per_atom": 30, "magnetic_order": "none"}, "notes_on_the_results": {"notes": ["By Löwdin's projections, Ru's d orbitals hold 7.42 electrons, and dxy + dx²−y² − (dxz + dyz)/2 − dz² is −0.01, with z along the axis of Vzz. These counts move charge from anions to cations, so they compare only between sites with like neighbours, and to about 0.03 electron. A positive imbalance makes Vzz more positive, but uneven p orbitals, which aren't counted, often outweigh it."]}, "run_times": {"this_property": ["r²SCAN single point with electric field gradients (4 atoms, 15,552 k-points): 21 s on 16 vCPUs (AMD EPYC).", "r²SCAN single point with electric field gradients (4 atoms, 5,832 k-points): 25 s on 4 vCPUs (AMD EPYC).", "r²SCAN single point (4 atoms, 3,388 k-points): 27 s on 4 vCPUs (AMD EPYC).", "Together these used 9.1 vCPU-minutes."]}}